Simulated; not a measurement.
{"formula": "Y2Al3Si2", "space_group": "C2/m", "property": "thermal expansion", "method": {"name": "the quasi-harmonic approximation to first order (Grüneisen's relation), by finite displacements in r²SCAN", "program": "The DFT code for the forces and stresses, with our own scripts for the phonons and their sums", "known_error": "In our test of r²SCAN on 24 metals, mostly elements, the mean coefficient near 300 K was typically 10% from the measured one, and nine in ten were within 27%, while along an axis r²SCAN and PBEsol differed by up to 7 × 10⁻⁶/K in seven metals, and by 17 in a layered one."}, "notes": ["The phonons are frozen waves at 3 special wavevectors, in supercells of up to 28 atoms, with the crystal pulled and pushed by up to 0.8%.", "The modes and the stiffness are kept as at 0 K, so above 300 K a real crystal's coefficient usually rises further than these do.", "The full quasi-harmonic approximation, which lets the crystal soften as it swells, is no surer than the first order. Here the full approximation takes each frequency as a straight line in the strain. In our test on seven cubic crystals, a fifth to a third of its rise over the first-order value came from that simplification.", "The listed modes are at the volume of 0 K, and their Grüneisen parameters are for pressure from all sides. A single mode's is less sure than a group's, above all at a low frequency.", "In a metal the axes are much less sure than their mean.", "Left out are defects, melting and other changes of phase, and any anharmonicity beyond the modes' shift with strain.", "A mean coefficient is over the directions, and at one temperature unless a range is named. The bulk moduli are Reuss's bound. Those at 0 and 300 K are the static lattice's at those temperatures' volumes, so they have only the softening that comes from swelling. The modes are grouped by frequency, and their Grüneisen parameters are weighted by heat capacity. Those, the thermal pressures and any compliances are at the volume of 0 K with zero-point motion, and the mean coefficient is the thermal pressure over three times the modulus there.", "Wavevectors q are in the reciprocal axes of the conventional cell."], "caution": "Some of these results are doubtful; see the notes after them.", "values": {"mean_linear_expansion_at_300_K_1e-6_per_K": 12.2, "expansion_by_axis_at_300_K_1e-6_per_K": {"a": 13.9, "b": 10.3, "c": 12.9}, "principal_expansions_at_300_K_1e-6_per_K": [10.3, 11.6, 14.6], "mean_linear_expansion_by_temperature_1e-6_per_K": {"100 K": 6.6, "200 K": 10.9, "300 K": 12.2, "400 K": 12.7, "500 K": 13.0, "700 K": 13.2, "1000 K": 13.4, "1300 K": null}, "mean_linear_expansion_from_300_to_1000_K_1e-6_per_K": 13.1, "fully_quasi_harmonic_expansion_at_300_K_1e-6_per_K": 12.9, "mean_gruneisen_parameter_at_300_K": 1.65, "mean_frequency_by_third_of_the_modes_cm-1": {"lowest": 134, "middle": 213, "highest": 315}, "gruneisen_parameter_by_third_of_the_modes": {"lowest": 1.8, "middle": 1.6, "highest": 1.7}, "part_of_mean_expansion_by_third_of_the_modes_1e-6_per_K": {"lowest": 4.6, "middle": 3.9, "highest": 3.7}, "thermal_pressure_at_300_K_MPa_per_K": 3.3, "zero_point_swelling_percent_of_volume": 0.63, "volume_at_300_K_Å3_per_atom": 19.29, "density_at_300_K_g_per_cm3": 3.87, "static_bulk_modulus_GPa": 91, "bulk_modulus_at_0_K_GPa": 89, "bulk_modulus_at_300_K_GPa": 87, "heat_capacity_at_constant_pressure_at_300_K_J_per_K_mol_atoms": 23.1, "specific_heat_at_300_K_J_per_g_K": 0.514, "electrons_part_of_heat_capacity_J_per_K_mol_atoms": 0.2, "calculated_wavevectors": [{"at": "q = (0, 0, 1/4)", "percent_of_zone": 25.0, "modes_as_cm-1_and_gruneisen_parameter": [[51, 1.4], [60, 1.7], [79, 1.7], [120, 2.0], [152, 2.1], [153, 1.7], [161, 1.8], [186, 1.72], [190, 1.77], [196, 1.6], [218, 1.54], [225, 1.5], [241, 1.62], [245, 1.68], [267, 1.38], [284, 1.68], [291, 1.71], [314, 1.74], [320, 1.85], [334, 1.84], [392, 1.39]]}, {"at": "q = (1, 0, −1/4)", "percent_of_zone": 25.0, "modes_as_cm-1_and_gruneisen_parameter": [[116, 1.7], [119, 1.5], [123, 1.4], [146, 2.4], [151, 1.7], [161, 1.8], [172, 1.65], [176, 1.54], [185, 1.6], [193, 1.75], [219, 1.58], [224, 1.76], [232, 1.48], [244, 1.68], [263, 1.3], [274, 1.58], [285, 1.73], [309, 1.84], [315, 1.81], [337, 1.79], [399, 1.36]]}, {"at": "q = (1/2, 1/2, −1/4)", "percent_of_zone": 50.0, "modes_as_cm-1_and_gruneisen_parameter": [[107, 3.0], [118, 1.6], [146, 1.7], [147, 1.6], [149, 1.7], [164, 1.2], [170, 1.62], [174, 1.54], [190, 1.52], [198, 1.54], [202, 1.56], [221, 1.44], [251, 1.42], [258, 1.38], [271, 1.52], [287, 1.55], [296, 1.76], [313, 1.76], [319, 1.77], [330, 1.88], [397, 1.48]]}]}, "measured": ["Measured: volume 19.11 Å³/atom (293 K, diffraction)."], "structure": {"cell": {"a": 10.169, "b": 4.04, "c": 6.61, "beta": 101.09}, "sites": [["Y", "4i", 0.3797, 0, 0.6778], ["Al", "2a", 0, 0, 0], ["Al", "4i", 0.3066, 0, 0.1317], ["Si", "4i", 0.092, 0, 0.6414]], "relaxed_in": "r²SCAN", "starting_structure": "a measured one from the Crystallography Open Database"}, "ground_state": {"method": "r²SCAN", "program": "dft", "energy_above_hull_meV_per_atom": 0, "magnetic_order": "none"}, "notes_on_the_results": {"notes": ["As a check, a set that samples the zone more coarsely (2 special wavevectors, in supercells of up to 14 atoms) gives a mean coefficient of 12.1 × 10⁻⁶/K and a mean Grüneisen parameter of 1.64, both at 300 K. In one direction the two sets' coefficients differ by up to 0.8 × 10⁻⁶/K. Both sets were chosen by the learned potentials PET-OMAD and PET-MAD, which give 15.4 and 11.6 × 10⁻⁶/K for the mean coefficient at 300 K, on structures that the potentials relaxed and DFT didn't.", "By 1300 K its length in one direction has changed by over 1.7%, beyond which this first-order theory isn't trusted. At face value, and if the crystal stays solid, its mean coefficient is 13.5 × 10⁻⁶/K at 1300 K, which isn't counted as a result.", "In the coarser set of wavevectors, the Grüneisen parameters of the groups of modes differ by up to 0.02, and their mean frequencies by up to 6%.", "No mode at these wavevectors has a negative Grüneisen parameter.", "In so low a symmetry the expansion's principal directions needn't be the cell's axes. That of the lowest coefficient lies at 90° to a, 0° to b and 90° to c, and that of the highest at 30° to a, 90° to b and 49° to c. At the rate that holds at 300 K, β changes by +0.16° for each 1000 K.", "In DFT the crystal has no imaginary mode at the wavevectors that were calculated for these numbers, near the volume that zero-point motion gives it. The electrons are smeared by 0.25 eV, which can hide an instability that comes from states near the Fermi level. The crystal is stable throughout the zone in the learned potentials PET-OMAD, PET-MAD and PET-OMat, on structures that the potentials relaxed and DFT didn't.", "A separate calculation of its harmonic spectrum, by frozen waves, found no imaginary mode at its own wavevectors."]}, "run_times": {"this_property": ["The learned potential PET-OMAD, relaxation, and quasi-harmonic phonons in supercells (7-atom unit cell): 45 s on 4 vCPUs (Intel Xeon).", "The learned potential PET-MAD, relaxation, and quasi-harmonic phonons in supercells (7-atom unit cell): 64 s on 4 vCPUs (Intel Xeon).", "The learned potential PET-OMat, relaxation, and quasi-harmonic phonons in supercells (7-atom unit cell): 87 s on 4 vCPUs (Intel Xeon).", "r²SCAN single point, 404 runs: from 5 s (7 atoms, 750 k-points, 546 eV cutoff) to 75 s (28 atoms, 64 k-points) on 16 vCPUs, summing to 2.9 h.", "Together these used 47 vCPU-hours."]}}